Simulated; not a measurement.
{"formula": "Pb2MgFeO6", "space_group": "R3", "property": "magnetic ground state among collinear orders", "method": {"name": "r²SCAN+U (U = 2.5 eV on Fe)", "program": "dft", "known_error": "On oxides and halides with a U in our tests, it told rightly whether a magnet has a net moment or is an antiferromagnet in 158 of 184, missed measured ordered moments by 0.3 μB on average, and gave an order to 10 of 11 that really have none. Its competing phases and elements may have used any of our builds. Put on one zero, their energies agreed within 0.13 meV per atom in nine of ten, but about one magnetic run in fifty ended in another state."}, "notes": ["The moments are spins alone, and a site's is that within a sphere whose radius is about 0.4 of its atom's shortest bond.", "A label such as Pb2 counts that element's sites, in the structure's order.", "The values with spin–orbit coupling rest on a further run, with no atom moved and the spins started along c. All the others leave it out."], "caution": "Some of these results are doubtful; see the notes after them.", "structure": {"cell": {"a": 5.456, "c": 14.334}, "sites": [["Pb", "3a", 0, 0, 0], ["Pb", "3a", 0, 0, 0.4912], ["Mg", "3a", 0, 0, 0.2158], ["Fe", "3a", 0, 0, 0.7128], ["O", "9b", 0.0486, 0.3572, 0.2833], ["O", "9b", 0.0734, 0.7269, 0.7793]], "relaxed_in": "r²SCAN+U (U = 2.5 eV on Fe)", "starting_structure": "a calculated one from the Alexandria database"}, "values": {"magnetic_order": "antiferromagnetic", "kind_of_order_is_decided_in_this_method": true, "net_moment_μB_per_formula_unit": 0.0, "site_moments_μB": {"Pb2": [0.11, -0.11], "Fe": [3.93, -3.93], "O1": [0.12, -0.12]}, "with_spin_orbit": {"sizes_of_spin_moments_μB": {"Fe": 3.93}}, "without_it_on_the_same_k_points": {"sizes_of_spin_moments_μB": {"Fe": 3.93}}, "list_of_orders": [{"order": "the ground state's order (spins opposed in none of the Fe–Fe pairs at 5.45 Å and all at 5.73 Å)", "energy_meV_per_magnetic_atom": -24}, {"order": "parallel spins", "energy_meV_per_magnetic_atom": 0}, {"order": "spins opposed in 2/3 of the Fe–Fe pairs at 5.45 Å and 2/3 at 5.73 Å", "energy_meV_per_magnetic_atom": 23}, {"order": "spins opposed in 2/3 of the Fe–Fe pairs at 5.45 Å and 1/3 at 5.73 Å", "energy_meV_per_magnetic_atom": 41}]}, "ground_state": {"method": "r²SCAN+U", "program": "dft", "energy_above_hull_meV_per_atom": 73}, "notes_on_the_results": {"notes": ["By their coarse meshes of k-points, the list's energies can be several meV off.", "Spins are parallel out to 5.46 Å, and opposed in all of the Fe–Fe pairs at 5.72 Å and in all at 7.91 Å. The spins form alternating (001) layers, 4.8 Å apart.", "This is the lowest state found from five collinear starts. The list's distances and energies, per Fe, are from rougher runs with fewer k-points, on the structure relaxed from parallel spins. With the two compared states relaxed and with the full k-points, this state lies 27 meV per Fe below parallel spins. The list leaves out the state without moments, which lies at +1943.", "The electrons with a U may settle in several states, and this is the lowest that a search found in this cell.", "The crystal comes out as a metal with its U, which suits insulators: a U favours moments, and an order of charges or orbitals that would open a gap can be missed."]}}